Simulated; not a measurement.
{"formula": "Cd3ZnTe4", "space_group": "P-43m", "property": "electric field gradients and quadrupole couplings", "method": {"name": "r²SCAN+rVV10", "program": "dft", "known_error": "In our tests on 74 crystals, 83 quadrupole couplings of various elements lay typically 10% from the measured ones, and within 25% four times in five, though small ones can be far off."}, "notes": ["The gradients are for atoms at rest. Vzz is the tensor's principal value of largest size.", "Spin–orbit coupling is left out, which can move the gradients at and beside Te. In our tests it moved some heavy elements' by next to nothing, and Bi's in Bi₂Se₃ by over half.", "The remaining notes are on the crystal's structure and ground state.", "The gap in r²SCAN+rVV10 is typically 20 to 30% too narrow, by our tests.", "With spin–orbit coupling a gap in r²SCAN+rVV10 is usually too narrow, so it needn't be nearer the real one than the gap without."], "values": {"sites": {"Cd": {"Vzz_1e21_V_per_m2": 2.36, "asymmetry": 0.0, "Vzz_axis": "along ⟨100⟩"}, "Zn": {"Vzz_1e21_V_per_m2": 0.0}, "Te": {"Vzz_1e21_V_per_m2": 4.13, "asymmetry": 0.0}}}, "structure": {"cell": {"a": 6.406}, "sites": [["Cd", "3c", 0, 0.5, 0.5], ["Zn", "1a", 0, 0, 0], ["Te", "4e", 0.2393, 0.2393, 0.2393]], "relaxed_in": "r²SCAN+rVV10", "starting_structure": "a calculated one from the Alexandria database"}, "ground_state": {"method": "r²SCAN+rVV10", "program": "dft", "energy_above_hull_meV_per_atom": 8, "magnetic_order": "none"}, "notes_on_the_results": {"notes": ["Among the atoms of Cd, Vzz lies along 3 different directions."]}, "run_times": {"this_property": ["r²SCAN+rVV10 single point with electric field gradients (8 atoms, 128 k-points): 13 s on 4 vCPUs (AMD EPYC)."]}}